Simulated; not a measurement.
{"property": "XPS core-level shifts at a defect", "host": "diamond", "formula": "C", "space_group": "Fd-3m", "defect": "an interstitial C", "symbol": "C_i(-2)", "charge": -2, "series": ["Core-level shifts of the host's atoms around native defects in diamond"], "method": "Every value is calculated by DFT, and not measured, in the plane-wave PAW program VASP 6.6.1. The cell has 216 sites, on a lattice from r²SCAN in our DFT code, with one mean-value k-point, a cutoff of 410 eV and the PAW files C. The start is the lowest state of this charge in an earlier search of many sites, shapes and spins, in r²SCAN and HSE06. Its relaxation is in the meta-GGA r²SCAN, as a closed shell. That state's bonds, charges and core levels are used to choose at most three atoms, within 5.5 Å of the defect. On that structure, r²SCAN, the screened hybrid HSE06 and the GGA PBEsol give each one's binding energy as the difference of two total energies (ΔSCF), without and with a whole core hole. Its electron leaves the cell, the valence electrons relax, and the atoms and the other core electrons are held. The hole has no spin, and there is no spin–orbit coupling. Such an energy holds a constant of the PAW file, so only its shift is given, from a reference in the same supercell. Our own code aligns each cell with the perfect one by its far atoms' core levels, and takes out the potential of a charged defect's images, as Kumagai and Oba's point charges (Phys. Rev. B 89, 195205) in the crystal's calculated static permittivity. The warm-ups start from neutral atoms' density, which in a charged cell draws a harmless warning from VASP's mixer (BRMIX).", "definitions": "A positive shift is to a higher binding energy. It's that between two peaks of one sample, with one Fermi level, in the limit of few defects. A defect that moves the Fermi level also moves all the peaks together, which isn't counted. A charged defect's own potential is counted, with no screening by free carriers or by a nearby defect of the other sign. The initial-state part is from the Kohn–Sham core level in the ground state, and the screening part is the rest, which is negative where the electrons screen the hole better than at the reference. The final state is the one that an SCF with a closed shell reached, and there are no satellites, widths or intensities. Few atoms lie beside a dilute defect, so a shift doesn't show that its peak could be seen. A small v is a vacancy.", "lab_check": "This method missed its lab check, whose mark was a mean miss of 25%. On 36 shifts of a host's atom with one or two known bonds changed, r²SCAN's mean miss was 0.63 eV, or 56% of the measured shifts' mean size (59% in HSE06 and 52% in PBEsol). Of the 34 that were measured at 0.3 eV or more, it gave 33 the right sign and 1 almost no shift, but it gave the smaller shift of Si–H in silicon the wrong sign. All are lines of O, C, Si, Ge or As, so no metal's line was checked, and none was measured at a lone defect in a bulk crystal. They are of the same bond at a surface, at an interface or in a film, where its strain, screening and charge differ. Our shift was too large in 13 of the 14 where our defect was charged (mostly O–H), and too small in 15 of the 22 where it was neutral. On 6 shifts between two forms of a guest, mostly in heavily doped or implanted samples, r²SCAN's mean miss was 2.55 eV (89%), with every sign right. Most of that miss is from two shifts in SiO₂ between forms of opposite charge, which it made about 2.5 times too large.", "known_error": "In our tests in r²SCAN, a cell about twice as large moved 35 shifts at 16 charged defects by a mean 0.02 eV (1.5% of their mean size) and at most 0.08, and 12 shifts at 6 neutral ones by a mean 0.04 eV (6%) and at most 0.15, at a deep defect in silicon. A cutoff of 600 eV with harder PAW files for the light elements moved 20 shifts by a mean 0.01 eV (0.7%). Like atoms' core levels in the perfect cells differ by up to 0.04 eV, and mostly by under 0.01, so a shift of under 0.1 eV means little. Searching 61 defects again, with three times the random moves, found a lower state at 7 of their 183 stable charges (4%).", "notes": ["With one k-point, atoms that should be alike beside a deep defect in silicon can differ in their places and shifts, and the most shifted of them is the one given. This host has shown the same error."], "lines": [{"line": "C 1s", "atom": "C1", "which": "part of the defect itself, on no site of C's own or sharing one", "neighbours_in_r²SCAN": "4 C at 1.33 to 1.60 Å", "against": "the line of C in the perfect crystal", "shift_eV": {"r²SCAN": -4.03, "HSE06": -4.16, "PBEsol": -3.93}, "agreement_between_methods": "The three methods agree on the sign. They span 0.23 eV, or 6% of their mean size.", "parts_in_r²SCAN_eV": {"initial_state": -3.96, "screening": -0.07}, "alignment_and_images_included_in_r²SCAN_eV": -1.14, "reference_sites_in_r²SCAN": [{"neighbours": "4 C at 1.54 Å"}]}, {"line": "C 1s", "atom": "C2", "which": "of the C at and around the defect, the one with the largest initial-state shift, which is bonded to the defect's own C", "neighbours_in_r²SCAN": "3 C at 1.33 to 1.40 Å", "against": "the line of C in the perfect crystal", "shift_eV": {"r²SCAN": -7.02, "HSE06": -7.29, "PBEsol": -6.75}, "agreement_between_methods": "The three methods agree on the sign. They span 0.54 eV, or 8% of their mean size.", "parts_in_r²SCAN_eV": {"initial_state": -6.58, "screening": -0.44}, "alignment_and_images_included_in_r²SCAN_eV": -1.12, "reference_sites_in_r²SCAN": [{"neighbours": "4 C at 1.54 Å"}]}], "structure_in_r²SCAN": {"shape": "One C lies 0.71 Å from a 4-fold site of C, with 4 C at 1.33 to 1.60 Å. Of the host's other atoms, these have drawn apart: C–C from 1.54 to 2.31 Å, C–C from 1.54 to 2.22 Å and C–C from 1.54 to 2.23 Å.", "largest_force_eV_per_Å": 0.02, "triplet_above_the_closed_shell_at_this_structure_and_k_point_eV": 1.22, "nearest_and_most_shifted_atoms": {"columns": "atom, x, y and z (Å from the defect's middle), and initial-state shift (eV; C 1s) from its own site in the perfect crystal, or for one of the defect's own atoms from its reference", "rows": ["C1 0.000 0.000 0.000 -3.96", "C2 -0.270 -1.268 -0.285 -6.58", "C3 -1.151 0.518 0.711 -2.21", "C4 0.715 0.517 -1.155 -2.19", "C5 1.104 -0.373 1.099 -2.29", "C6 0.652 -1.777 0.642 -2.85", "C7 -0.298 1.332 1.616 -1.73", "C8 1.620 1.331 -0.303 -1.73", "C9 0.663 2.150 0.659 -1.24", "C10 -1.192 -1.697 -1.201 -2.42", "C11 -2.041 1.238 -0.236 -1.31", "C12 -0.231 1.237 -2.046 -1.31", "C13 0.585 0.312 2.370 -1.55", "C14 2.374 0.313 0.579 -1.56", "C15 -1.968 -0.593 1.499 -1.15", "C16 1.503 -0.595 -1.972 -1.16", "C17 2.495 -1.585 2.491 -4.57"]}, "primitive_cell_Å": ["0.0000 1.7799 -1.7799", "-1.7799 -1.7799 0.0000", "0.0000 1.7799 1.7799"], "supercell_matrix": [[-3, 0, 3], [-3, 0, -3], [-3, -6, -3]], "nearest_image_Å": 10.7}, "run_times": ["r²SCAN relaxation in VASP, with core levels and a triplet's single point (217 atoms): 320 s on 16 vCPUs (AMD EPYC).", "r²SCAN relaxation of the perfect cell in VASP, with core levels and Bader charges (216 atoms): 156 s on 16 vCPUs (AMD EPYC).", "r²SCAN single point in VASP, and its Bader charges in critic2 (216 atoms): 141 s on 16 vCPUs (AMD EPYC).", "r²SCAN single points without a core hole and with each, in VASP, from a semilocal warm-up, 2 runs (216 to 217 atoms): 201 to 422 s each on 16 vCPUs (AMD EPYC).", "HSE06 single point without a core hole, in VASP, from a semilocal warm-up, 2 runs (216 to 217 atoms): 239 to 385 s each on 16 vCPUs (AMD EPYC).", "HSE06 single point with a core hole, in VASP, from a semilocal warm-up, 3 runs (216 to 217 atoms): 235 to 382 s each on 16 vCPUs (AMD EPYC, Intel Xeon).", "PBEsol single points without a core hole and with each, in VASP, from a semilocal warm-up, 2 runs (216 to 217 atoms): 156 to 176 s each on 16 vCPUs (AMD EPYC, Intel Xeon).", "PBEsol single point without a core hole, in VASP, from a semilocal warm-up (216 atoms): 80 s on 16 vCPUs (AMD EPYC)."]}